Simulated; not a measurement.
{"property": "hyperfine couplings of a paramagnetic defect, as ESR and ENDOR would see them", "host": "silicon", "formula": "Si", "defect": "an interstitial N next to an interstitial O", "symbol": "N_i–O_i", "charge": 0, "spin_S": "1/2", "method": "Every coupling is calculated by DFT, and not measured, in the plane-wave PAW program VASP 6.6.1 (a patched build), with the tensors as in Szász, Hornos, Marsman and Gali (Phys. Rev. B 88, 075202). Each is under its method's name: the screened hybrid HSE06; DD-PBE0, an unscreened hybrid with a share of 1/ε∞ = 0.089 of exact exchange (with ε∞ from HSE06 in our DFT code); the meta-GGA r²SCAN; or the GGA PBEsol. With less exact exchange a trapped carrier tends to spread further. The cell has 216 sites, on r²SCAN's lattice from our DFT code, with the Γ point alone, a cutoff of 400 eV and the PAW files N, O and Si_GW. The starting structure and the spin came from an earlier search over sites, shapes and spins, in r²SCAN and HSE06 in our DFT code. HSE06 relaxed it at that spin, aiming at forces under 0.05 eV/Å. Each method was then made self-consistent at that one structure and spin, from HSE06's orbitals. To show the one k-point's error, which is probably smaller in the hybrids, PBEsol was also run on a 2×2×2 Monkhorst–Pack mesh. The contact term includes VASP's perturbative term for the core's polarisation at N and O, which VASP finds with a GGA's potential in every method. It leaves out the frozen core's polarisation at Si. The calculation is scalar-relativistic, with no spin–orbit coupling, and so has no g shift and no orbital term. It has no vibrations either. Nuclear spins, moments and abundances are from EasySpin's table, after Stone (IAEA INDC(NDS)-0658 and 0650).", "lab_check": "For nuclei other than transition-metal guests' own, the method passed its check against 73 measured couplings of 45 centres: HSE06's median error in a coupling's size was 7%, with 65 within 30%. DD-PBE0's was 7%, r²SCAN's 10% and PBEsol's 19%. HSE06's median error in 16 measured quadrupole couplings' sizes was 8%, and 58 of 71 centres had the point group of their source's model. Signs weren't checked, and many of the measured values were read from abstracts or from others' tables. Another 8 measured centres have no finished calculation.", "known_error": "In tests in HSE06 on a few centres, the largest coupling of the atom with the most spin changed by up to 7% in a cell twice as large (5 centres, in SiC, AlN, Si₃N₄ and HfO₂), by up to 3% with a higher cutoff and finer grids (9 centres), and by under 1% when relaxed further (10). In the first two of those tests, weaker couplings changed by up to 11% and 6%. All of those were at the Γ point. For five more centres in smaller cells of InGaZnO₄, In₂O₃ and ZnO, three of them at a mean-value point, the higher cutoff and finer grids changed none by over 4%. In narrower gaps the spin reaches further, and the errors are larger: for Se⁺ in Si, in PBEsol, 512 sites on a mesh changed the nearest Si's coupling by about 20%, and a weaker one by over a factor of two. Each PAW file was tested on a few small radicals or free ions, against all-electron X2C in PySCF in the same functional, with the coupling's operator by our own code. Each isotope below has VASP's error in a for the worst test with s-like spin, and for the worst with pure p or d spin, whose a comes from polarisation alone, where there was such a test. Those errors are percentages of the all-electron HSE06 value, and a positive one lies on the side away from zero. With p or d spin, much of r²SCAN's and PBEsol's difference from HSE06 in a is this error in the core's treatment, so b and the atoms' spins compare the functionals more fairly. The field gradients weren't tested in that way. Quadrupole couplings of B, Zn, Ga, Ge and In may be somewhat off. Searching 61 defects again, with three times the random moves, found a lower state at 7 of their 183 stable charges (4%).", "definitions": "Couplings are for H = S·A·I, with the state's whole spin S, and include the sign of the isotope's magnetic moment. The isotropic part a is the contact term. The axial part b is half of the dipolar principal value of largest size, so an axial tensor has a + 2b along its axis and a − b across it. At g = 2, 28.0 MHz splits a line by 1 mT. Vzz is the electric field gradient's principal value of largest size, and η is |Vxx − Vyy|/|Vzz|. In the methods other than HSE06, b and Vzz are from the principal values whose axes lie nearest to HSE06's. An atom's spin is the net spin, in electrons, of all the space that is nearer to it than to any other atom, so a vacancy's is shared among its neighbours. The parts by angular momentum are those within its PAW sphere, which misses much of a diffuse orbital and can take in some of a neighbour's. Places are in Å from the defect's middle. They and the axes are in the Cartesian frame of the primitive cell below. A small v is a vacancy.", "notes": ["In the search this charge was never the lowest, at any Fermi level in the gap, so it would be seen only out of equilibrium, as after light or irradiation."], "structure_in_HSE06": {"in_words": "One N lies between the sites, with 3 Si at 1.72 to 1.75 Å. One O lies between the sites, with 2 Si at 1.64 to 1.66 Å. Those two atoms are 2.64 Å apart. Of the host's other atoms, these have drawn apart: Si–Si from 2.36 to 3.13 Å.", "atoms_as_element_x_y_z_spin": ["N 0.89 -0.89 -0.38 0.02", "O -0.89 0.89 0.38 0.01", "Si -0.26 0.26 -0.99 0.01", "Si -1.99 2.00 0.94 0.00", "Si 1.03 -1.02 1.33 0.43", "Si 2.07 -2.06 -0.96 0.03", "Si -3.40 0.61 2.18 0.00", "Si -0.61 3.41 2.18 0.00", "Si 0.74 -3.57 -2.13 0.01", "Si 3.58 -0.74 -2.13 0.01", "Si -1.96 -0.84 -2.12 0.00", "Si 0.85 1.97 -2.12 0.00"]}, "spin_on_all_atoms_by_element": {"HSE06": {"N": 0.02, "O": 0.01, "Si": 0.97}, "DD-PBE0": {"N": 0.02, "O": 0.01, "Si": 0.97}, "r²SCAN": {"N": 0.02, "O": 0.01, "Si": 0.96}, "PBEsol": {"N": 0.01, "O": 0.01, "Si": 0.97}, "PBEsol on the mesh": {"N": 0.02, "O": 0.01, "Si": 0.97}}, "isotopes": {"¹⁷O": {"I": "5/2", "γ/2π_MHz/T": -5.774, "Q_barn": -0.0256, "natural_abundance_percent": 0.038, "tests_on_radicals": {"with s-like spin": {"all_electron_a_in_HSE06_MHz": -275, "VASP's_error_percent": {"HSE06": 3, "r²SCAN": 15, "PBEsol": 6}}, "with pure p spin": {"all_electron_a_in_HSE06_MHz": -58.8, "VASP's_error_percent": {"HSE06": 5, "r²SCAN": 69, "PBEsol": 19}}, "VASP's_error_in_b_in_HSE06_percent": 2}}, "¹⁴N": {"I": "1", "γ/2π_MHz/T": 3.078, "Q_barn": 0.02044, "natural_abundance_percent": 99.632, "tests_on_radicals": {"with s-like spin": {"all_electron_a_in_HSE06_MHz": 127, "VASP's_error_percent": {"HSE06": 2, "r²SCAN": 13, "PBEsol": 5}}, "with pure p spin": {"all_electron_a_in_HSE06_MHz": 26.2, "VASP's_error_percent": {"HSE06": 6, "r²SCAN": 67, "PBEsol": 22}}, "VASP's_error_in_b_in_HSE06_percent": 3}}, "²⁹Si": {"I": "1/2", "γ/2π_MHz/T": -8.465, "natural_abundance_percent": 4.6832, "tests_on_radicals": {"with s-like spin": {"all_electron_a_in_HSE06_MHz": -416, "VASP's_error_percent": {"HSE06": 1, "r²SCAN": -5, "PBEsol": 2}}, "with pure p spin": {"all_electron_a_in_HSE06_MHz": -145, "VASP's_error_percent": {"HSE06": 3, "r²SCAN": -15, "PBEsol": 8}}, "VASP's_error_in_b_in_HSE06_percent": -1}}}, "about_the_shells": "No symmetry was imposed on the runs. The approximate point group has those of the crystal's operations that keep the nearby atoms within 0.07 Å (0.2 Å in a flexible network, if its bonds match), and the main spins and their couplings within 15%, in HSE06 or on a mesh if one was run. Spins and tensors are averaged over it, since the supercell and its k-point often have less symmetry than the defect. Where they split like nuclei by more than that, the group found is too low. A shell is the nuclei of one element that lie about as far from the defect's middle and whose principal values match within about 5% of the largest, by symmetry or by chance. Its values are their mean, and its place, neighbours and axis are those of one of them. Only the defect's own atoms, those with the most spin and the most strongly coupled are given, and none that lies nearly as close to the defect's image in the next cell. The values are for one frozen structure, whose spin can be gathered on fewer atoms than ESR finds. A real centre that hops or tunnels between like distortions shows their average, and one on another of the host's sites may differ.", "approximate_point_group": "Cs", "shells": [{"nucleus": "¹⁷O", "count": 1, "role": "the defect's own", "place_Å": "-0.89 0.89 0.38", "from_the_nearest_atom_with_the_most_spin_Å": 2.87, "neighbours": "2 Si at 1.64 to 1.66 Å", "spin_on_each_atom": {"HSE06": 0.015, "DD-PBE0": 0.014, "r²SCAN": 0.014, "PBEsol": 0.013, "PBEsol on the mesh": 0.014}, "spin_in_its_sphere_in_HSE06": {"s": 0.001, "p": 0.001}, "isotropic_a_MHz": {"HSE06": -13.6, "DD-PBE0": -13.5, "r²SCAN": -14.3, "PBEsol": -13.3, "PBEsol on the mesh": -13.7}, "core's_part_of_a_in_HSE06_MHz": -0.12, "axial_b_MHz": {"HSE06": -0.3, "DD-PBE0": -0.27, "r²SCAN": -0.34, "PBEsol": -0.25, "PBEsol on the mesh": -0.34}, "principal_values_in_HSE06_MHz": [-14.2, -13.4, -13.2], "axis_of_b_in_HSE06": "0.29 -0.29 0.91", "quadrupole_coupling_eQVzz/h_MHz": {"HSE06": -4.98, "DD-PBE0": -4.82, "r²SCAN": -4.72, "PBEsol": -4.59, "PBEsol on the mesh": -4.64}, "η_in_HSE06": 0.55}, {"nucleus": "¹⁴N", "count": 1, "role": "the defect's own", "place_Å": "0.89 -0.89 -0.38", "from_the_nearest_atom_with_the_most_spin_Å": 1.72, "neighbours": "3 Si at 1.72 to 1.75 Å", "spin_on_each_atom": {"HSE06": 0.019, "DD-PBE0": 0.018, "r²SCAN": 0.021, "PBEsol": 0.014, "PBEsol on the mesh": 0.018}, "spin_in_its_sphere_in_HSE06": {"s": 0.002, "p": 0.006}, "isotropic_a_MHz": {"PBEsol": 4.57, "PBEsol on the mesh": 6.86}, "core's_part_of_a_in_HSE06_MHz": -0.37, "axial_b_MHz": {"HSE06": 0.86, "DD-PBE0": 0.76, "r²SCAN": 0.78, "PBEsol": 0.58, "PBEsol on the mesh": 0.79}, "principal_values_in_HSE06_MHz": [8.85, 6.4, 6.16], "axis_of_b_in_HSE06": "0.71 -0.71 0.04", "quadrupole_coupling_eQVzz/h_MHz": {"HSE06": -2.2, "DD-PBE0": -2.12, "r²SCAN": -2.08, "PBEsol": -1.94, "PBEsol on the mesh": -2.02}, "η_in_HSE06": 0.48}, {"nucleus": "²⁹Si", "count": 1, "role": "the one with the most spin in HSE06", "place_Å": "1.03 -1.02 1.33", "neighbours": "1 N at 1.72 Å and 2 Si at 2.29 Å", "spin_on_each_atom": {"HSE06": 0.431, "DD-PBE0": 0.386, "r²SCAN": 0.417, "PBEsol": 0.312, "PBEsol on the mesh": 0.348}, "spin_in_its_sphere_in_HSE06": {"s": 0.023, "p": 0.149, "d": 0.003}, "isotropic_a_MHz": {"HSE06": -184, "DD-PBE0": -155, "r²SCAN": -215, "PBEsol": -130, "PBEsol on the mesh": -153}, "axial_b_MHz": {"HSE06": -49.8, "DD-PBE0": -45.2, "r²SCAN": -48.6, "PBEsol": -36.7, "PBEsol on the mesh": -40.8}, "principal_values_in_HSE06_MHz": [-284, -134, -134], "axis_of_b_in_HSE06": "0.71 -0.71 -0.02"}, {"nucleus": "²⁹Si", "count": 1, "place_Å": "4.76 -4.76 -0.61", "from_the_nearest_atom_with_the_most_spin_Å": 5.63, "neighbours": "4 Si at 2.36 to 2.43 Å", "spin_on_each_atom": {"HSE06": 0.053, "DD-PBE0": 0.051, "r²SCAN": 0.056, "PBEsol": 0.048, "PBEsol on the mesh": 0.051}, "spin_in_its_sphere_in_HSE06": {"s": 0.01, "p": 0.018}, "isotropic_a_MHz": {"HSE06": -85.6, "DD-PBE0": -82.6, "r²SCAN": -89.4, "PBEsol": -78.4, "PBEsol on the mesh": -88.0}, "axial_b_MHz": {"HSE06": -5.7, "DD-PBE0": -5.44, "r²SCAN": -5.81, "PBEsol": -4.97, "PBEsol on the mesh": -5.22}, "principal_values_in_HSE06_MHz": [-97.0, -80.3, -79.6], "axis_of_b_in_HSE06": "-0.56 0.56 0.61"}, {"nucleus": "²⁹Si", "count": 1, "place_Å": "3.31 -3.31 0.70", "from_the_nearest_atom_with_the_most_spin_Å": 3.3, "neighbours": "4 Si at 2.37 to 2.43 Å", "spin_on_each_atom": {"HSE06": 0.043, "DD-PBE0": 0.043, "r²SCAN": 0.038, "PBEsol": 0.041, "PBEsol on the mesh": 0.047}, "spin_in_its_sphere_in_HSE06": {"s": 0.006, "p": -0.004, "d": 0.007}, "isotropic_a_MHz": {"HSE06": -58.3, "DD-PBE0": -56.2, "r²SCAN": -58.1, "PBEsol": -51.8, "PBEsol on the mesh": -55.8}, "axial_b_MHz": {"HSE06": 3.09, "DD-PBE0": 2.41, "r²SCAN": 3.58, "PBEsol": 1.43, "PBEsol on the mesh": 1.49}, "principal_values_in_HSE06_MHz": [-62.9, -59.8, -52.1], "axis_of_b_in_HSE06": "0.66 -0.66 -0.37"}, {"nucleus": "²⁹Si", "count": 1, "place_Å": "2.07 -2.06 -0.96", "from_the_nearest_atom_with_the_most_spin_Å": 2.72, "neighbours": "1 N at 1.75 Å and 3 Si at 2.32 to 2.42 Å", "spin_on_each_atom": {"HSE06": 0.028, "DD-PBE0": 0.028, "r²SCAN": 0.024, "PBEsol": 0.027, "PBEsol on the mesh": 0.031}, "spin_in_its_sphere_in_HSE06": {"s": 0.004, "d": 0.006}, "isotropic_a_MHz": {"HSE06": -36.1, "DD-PBE0": -36.7, "r²SCAN": -34.8, "PBEsol": -37.9, "PBEsol on the mesh": -29.5}, "axial_b_MHz": {"HSE06": -1.65, "DD-PBE0": -1.41, "r²SCAN": -1.93, "PBEsol": -1.12, "PBEsol on the mesh": -1.33}, "principal_values_in_HSE06_MHz": [-39.3, -34.6, -34.2], "axis_of_b_in_HSE06": "0.62 -0.62 0.47"}, {"nucleus": "²⁹Si", "count": 1, "place_Å": "-0.26 0.26 -0.99", "from_the_nearest_atom_with_the_most_spin_Å": 2.94, "neighbours": "1 O at 1.64 Å, 1 N at 1.74 Å and 2 Si at 2.32 to 2.33 Å", "spin_on_each_atom": {"HSE06": 0.013, "DD-PBE0": 0.013, "r²SCAN": 0.014, "PBEsol": 0.012, "PBEsol on the mesh": 0.013}, "spin_in_its_sphere_in_HSE06": {"s": 0.003, "p": 0.006}, "isotropic_a_MHz": {"HSE06": -30.9, "DD-PBE0": -31.1, "r²SCAN": -33.0, "PBEsol": -30.6, "PBEsol on the mesh": -28.7}, "axial_b_MHz": {"HSE06": -2.07, "DD-PBE0": -1.91, "r²SCAN": -2.05, "PBEsol": -1.55, "PBEsol on the mesh": -1.9}, "principal_values_in_HSE06_MHz": [-35.0, -29.0, -28.7], "axis_of_b_in_HSE06": "0.71 -0.71 0.03"}, {"nucleus": "²⁹Si", "count": 2, "place_Å": "0.74 2.03 3.54", "from_the_nearest_atom_with_the_most_spin_Å": 3.78, "neighbours": "4 Si at 2.34 to 2.36 Å", "spin_on_each_atom": {"HSE06": 0.031, "DD-PBE0": 0.031, "r²SCAN": 0.031, "PBEsol": 0.03, "PBEsol on the mesh": 0.031}, "spin_in_its_sphere_in_HSE06": {"s": 0.003, "p": 0.01, "d": 0.001}, "isotropic_a_MHz": {"HSE06": -26.2, "DD-PBE0": -23.1, "r²SCAN": -26.3, "PBEsol": -19.1, "PBEsol on the mesh": -24.6}, "axial_b_MHz": {"HSE06": -3.47, "DD-PBE0": -3.47, "r²SCAN": -3.57, "PBEsol": -3.37, "PBEsol on the mesh": -3.29}, "principal_values_in_HSE06_MHz": [-33.1, -23.1, -22.4], "axis_of_b_in_HSE06": "-0.62 0.40 0.67"}], "agreement_between_methods": {"about": "Each is against HSE06. The overlap is 1 − Σ|s − s′|/Σ(|s| + |s′|) over all atoms, and is 1 where their spins are the same. The counts and the mean are over the shells above that have a principal value of 5 MHz or more in HSE06, and the mean is of the changes' sizes, in the principal value whose axis lies nearest to that of HSE06's largest.", "DD-PBE0": {"overlap_of_the_atoms'_spins": 0.95, "shells_with_the_same_sign_of_a": "8 of 8", "same_strongest_shell": true, "mean_change_in_the_largest_principal_value_percent": 6}, "r²SCAN": {"overlap_of_the_atoms'_spins": 0.96, "shells_with_the_same_sign_of_a": "8 of 8", "same_strongest_shell": true, "mean_change_in_the_largest_principal_value_percent": 5}, "PBEsol": {"overlap_of_the_atoms'_spins": 0.86, "shells_with_the_same_sign_of_a": "8 of 8", "same_strongest_shell": true, "mean_change_in_the_largest_principal_value_percent": 15}}, "host_crystal": {"space_group": "Fd-3m", "primitive_cell_Å": ["0.0000 2.7221 -2.7221", "-2.7221 -2.7221 0.0000", "0.0000 2.7221 2.7221"], "supercell_matrix": [[-3, -6, -3], [-3, 0, 3], [-3, 0, -3]], "nearest_image_Å": 16.3}, "run_times": ["a rough start in PBEsol or PBEsol+U, an HSE06 relaxation, and the couplings in HSE06 and then in the three other methods, and in PBEsol on a mesh, in VASP (218 atoms): 7,488 s on 32 vCPUs (AMD EPYC)."]}